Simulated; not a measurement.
{"formula": "Ba4SiI4", "space_group": "C2/m", "property": "Bader charges", "method": {"name": "r²SCAN+rVV10, with Bader's analysis of the density", "program": "our DFT code", "known_error": "In our tests on over 100 crystals, our DFT code's and VASP's mean charges of an element differed by 0.01 e in the median, and by about 0.3 e at most, in perchlorates, where our DFT code's match a calculation with all the electrons."}, "notes": ["A Bader charge is not an oxidation state: in a salt it's usually smaller, and in an alloy it also counts how the atoms share the space.", "Our own script averages the atoms' charges, and gives any maximum of the density on a bond between two like atoms of a non-metal or metalloid to those atoms.", "The values leave out spin–orbit coupling."], "caution": "The crystal's structure or ground state is in some doubt; see the notes after the results.", "values": {"mean_charges_e": {"Ba": 1.34, "Si": -2.17, "I": -0.8}, "mean_basin_volumes_Å3": {"Ba": 31.1, "Si": 53.3, "I": 58.0}}, "structure": {"cell": {"a": 16.61, "b": 4.934, "c": 11.663, "beta": 118.39}, "sites": [["Ba", "4i", 0.1801, 0, 0.2778], ["Ba", "4i", 0.4177, 0, 0.1007], ["Si", "2a", 0, 0, 0], ["I", "4i", 0.2021, 0, 0.8029], ["I", "4i", 0.3916, 0, 0.5779]], "relaxed_in": "r²SCAN+rVV10", "starting_structure": "a calculated one from the Alexandria database"}, "ground_state": {"method": "r²SCAN+rVV10", "program": "our DFT code", "energy_above_hull_meV_per_atom": 18, "magnetic_order": "none"}, "notes_on_the_results": {"notes": ["The basins leave out 3% of the cell, where the density is under 0.001 electrons per bohr³.", "The remaining notes are on the crystal's structure and ground state.", "In r²SCAN+rVV10, a gap as narrow as this crystal's is often half the real one, or less."]}, "run_times": {"this_property": ["Our DFT code, r²SCAN+rVV10 single point with Bader charges (9 atoms, 108 k-points): 7 s on 16 vCPUs (AMD EPYC)."]}}